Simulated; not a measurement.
{"formula": "FeF3", "space_group": "R-3c", "property": "relaxed structure and formation energy", "method": {"name": "r²SCAN+U (U = 2.5 eV on Fe)", "program": "dft", "known_error": "On oxides and halides with a U in our tests, it missed measured formation enthalpies by 0.03 eV per atom and volumes by 1% on average. Its competing phases and elements may have used one too. Put on one zero, their energies agreed within 0.13 meV per atom in nine of ten, but about one magnetic run in fifty ended in another state."}, "notes": ["A learned potential took the relaxation's first steps, and DFT finished it. No distortion of lower symmetry was looked for, except any that an order of spins or orbitals brings, so the crystal may be unstable against one.", "The hull is built from a list of measured and predicted phases of these elements, in the same method. Most of those were relaxed by a learned potential and then loosely by DFT, which in a few left the potential's cell as it was.", "The energies of the metals with a U, and of O₂, F₂ and Cl₂, each have a shift that is fitted to measured formation enthalpies.", "In our tests on fluorides of Cr and Co, the method favoured the metal's higher valence by about 0.2 eV per metal atom, which bears on the energy above the hull.", "The formation energy is relative to Fe's fitted energy and F₂'s fitted energy.", "In our tests on five chlorides and bromides, the gap in r²SCAN with a U was up to 1.5 eV too narrow. We have tested no fluoride, whose gap may be several eV too narrow.", "r²SCAN+U can choose the wrong magnetic order, or give one to a crystal that really has none."], "structure": {"cell": {"a": 5.142, "c": 13.426}, "sites": [["Fe", "6b", 0, 0, 0], ["F", "18e", 0.3973, 0, 0.25]], "relaxed_in": "r²SCAN+U (U = 2.5 eV on Fe)", "before_relaxation": {"source": "a measured one from the Crystallography Open Database", "space_group": "R-3c", "cell": {"a": 5.194, "c": 13.335}, "sites": [["Fe", "6b", 0, 0, 0], ["F", "18e", 0.4107, 0, 0.25]]}}, "values": {"formation_energy_eV_per_atom": -2.638, "energy_above_hull_meV_per_atom": 0, "band_gap_eV": 4.15, "gap_is_direct": true, "least_direct_gap_eV": 4.15, "density_g_per_cm3": 3.66, "volume_Å3_per_atom": 12.81, "magnetic_order": "antiferromagnetic", "kind_of_order_is_decided_in_this_method": true, "net_moment_μB_per_formula_unit": 0.0, "dimensions_of_bonding": 3, "is_polar": false, "nearest_neighbours_Å": {"Fe–F": 1.93}, "neighbours": {"Fe": "6 F at 1.93 Å [FeF₆ octahedron]", "F": "2 Fe at 1.93 Å (148° apart)"}, "shortest_distances_of_other_pairs_Å": {"Fe–Fe": 3.72}, "lowest_mixture_of_other_formulas": [{"formula": "Fe2F7", "space_group": "P2_1", "share_of_atoms": 0.75, "formation_energy_eV_per_atom": -2.305, "structure_is_by_analogy": true}, {"formula": "FeF2", "space_group": "P4_2/mnm", "share_of_atoms": 0.25, "formation_energy_eV_per_atom": -2.537, "structure_is_from": "the Materials Project"}], "energy_above_that_mixture_meV_per_atom": -275}, "measured": ["Measured at an unlisted temperature: a = 5.194 Å and c = 13.335 Å (LeBlanc et al., Revue de Chimie Minerale 22, 107, 1985; COD 1000476). The relaxed volume is 1.3% smaller. In the measured cell, the relaxed fractional coordinates put every atom within 0.07 Å of its measured place.", "The measured magnetic order is antiferromagnetic, slightly canted (quoted by Napijalo et al., 1976).", "The measured Néel temperature is 364.8 K, by magnetic susceptibility, on a powder (Napijalo et al., 1976).", "The measured direction of the moments is in the basal plane (quoted by Napijalo et al., 1976).", "The measured bulk modulus is 14 ± 1 GPa, with a pressure derivative of 12, by neutron diffraction under pressure, on a powder (Jørgensen and Smith, Acta Crystallographica Section A, 2006).", "The measured hyperfine field of its Fe atoms is 61.81 T, at 4.2 K, by Mössbauer spectroscopy (quoted by Greenwood and Gibb, 1971).", "A real order can be non-collinear, or repeat over a longer distance than any of the few arrangements that are calculated.", "Measured: density 3.52 g/cm³ (D0_12).", "Measured: density 3.52 g/cm³ (293 K).", "Measured: formation enthalpy -1042 kJ/mol (trigonal).", "Measured: formation enthalpy -1042 kJ/mol (298 K).", "Measured: volume 12.98 Å³/atom (diffraction)."], "notes_on_the_results": {"notes": ["Through its 6 F, Fe shares corners with 6 Fe (Fe–F–Fe 148°).", "Another structure of this formula, one from the Materials Project in space group Pm-3m, lies 9 meV per atom above the crystal.", "The relaxed crystal is itself among the listed phases, one from the Materials Project, and the Materials Project or the COD lists a sample in its space group.", "Occupations of the d shells' natural orbitals, out of 1 for each spin, with U = 2.5 eV on Fe: Fe, majority 0.99 × 5 and minority 0.20 × 2, 0.08 × 3.", "The band gap is direct, at the zone-boundary point k = (0.5, 0, 0.5). Here k is in the reciprocal axes of the conventional cell."]}, "run_times": {"relaxation_and_ground_state": ["r²SCAN+U single point, 13 runs: from 4 s (8 atoms, 108 k-points, light settings) to 14 s (8 atoms, 432 k-points, spin-polarised) on 4 vCPUs (AMD EPYC), summing to 93 s.", "r²SCAN+U relaxation, 2 runs (8 atoms, 108 k-points, spin-polarised): 13 s (8 steps) and 15 s (7 steps) on 4 vCPUs (AMD EPYC).", "r²SCAN+U single point with band energies (8 atoms, 432 k-points, bands at 92 k-points, spin-polarised): 8 s on 16 vCPUs (AMD EPYC).", "r²SCAN+U single point with band energies (8 atoms, 432 k-points, bands at 7 k-points, spin-polarised): 13 s on 4 vCPUs (AMD EPYC).", "Together these used 11 vCPU-minutes."]}}